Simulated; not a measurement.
{"formula": "ScF3", "space_group": "Pm-3m", "property": "relaxed structure and ground state", "method": {"name": "HSEsol", "program": "dft", "in_general": "The crystal is relaxed with density functional theory in a plane-wave PAW code, using HSEsol, a hybrid of PBEsol with a quarter of exact exchange at short range, with spin. DFT starts from a learned potential's guess (PET-MAD or PET-OMat) where that lies near the starting structure, and from the starting structure too where the guess goes far. A few collinear magnetic orders are tried wherever a moment survives, and the relaxation keeps the starting symmetry unless such an order lowers it. All this is at 0 K, for perfectly ordered crystals, without zero-point energy, spin–orbit coupling, a Hubbard U or long-range dispersion forces. Here r²SCAN relaxes each crystal first and searches its magnetic orders. HSEsol then relaxes it again on a coarser k-mesh, and its energy is corrected to the usual mesh by the change that r²SCAN shows between the two. In HSE06, where we tested it, that leaves an error of about 2 meV per atom in an insulator, and up to 20 in a metal. Where both functionals give a crystal no moments and a gap of over 0.15 eV, and r²SCAN shows that the coarser mesh displaces its structure, that is corrected in the same way.", "caveats": ["HSEsol keeps HSE06's screening length, which HSE06's authors chose partly by its agreement with 13 solids' measured band gaps, and this crystal may have been among them."]}, "values": {"volume_Å3_per_atom": 16.04, "density_g_per_cm3": 2.64, "formation_energy_eV_per_atom": -4.216, "band_gap_eV": 8.85, "least_direct_gap_eV": 9.37, "magnetic_order": "none"}, "structure": {"cell": {"a": 4.003}, "sites": [["Sc", "1a", 0, 0, 0], ["F", "3d", 0.5, 0, 0]], "relaxed_in": "HSEsol", "starting_structure": "a measured one from the Crystallography Open Database", "before_relaxation": {"space_group": "Pm-3m", "cell": {"a": 4.012}, "sites": [["Sc", "1a", 0, 0, 0], ["F", "3d", 0.5, 0, 0]]}}, "measured": ["Measured at 300 K: a = 4.012 Å (Hu et al., Journal of the American Chemical Society, 2014; COD 4127282). The relaxed volume is 0.7% smaller."], "notes_on_the_results": {"notes": ["Relaxed ScF₃: space group Pm-3m, 4 atoms in the primitive cell, 16.04 Å³ per atom, 2.64 g/cm³", "Neighbours: Sc has 6 F at 2.00 Å [ScF₆ octahedron]. F has 2 Sc at 2.00 Å (180° apart).", "Formation energy: −4.216 eV per atom, from hcp Sc (space group P6_3/mmc, ferromagnetic in the lowest state that our search found in HSEsol, unlike the real metal) and F₂ molecules.", "Magnetism: no moments.", "r²SCAN had relaxed the crystal to 16.37 Å³ per atom.", "Band gap (HSEsol): 8.85 eV, indirect, from R to Γ. The least direct gap is 9.37 eV, at Γ. On this structure r²SCAN's gap is 7.10 eV, and its least direct gap is 7.62 eV."]}, "run_times": {"this_calculation": ["r²SCAN single point, 4 runs (4 atoms): from 1 s (54 k-points) to 4 s (128 k-points, spin-polarised) on 4 vCPUs (Intel Xeon), summing to 10 s.", "r²SCAN relaxation (4 atoms, 128 k-points, 4 steps): 4 s on 4 vCPUs (AMD EPYC).", "HSEsol relaxation (4 atoms, 54 k-points, 4 steps): 8 s on 16 vCPUs (AMD EPYC).", "r²SCAN single point with band energies, 2 runs (4 atoms, 128 k-points): 1 s (bands at 4 k-points) and 2 s (bands at 45 k-points) on 4 vCPUs (Intel Xeon).", "HSEsol single point with band energies (4 atoms, 5×5×5 k-mesh, bands at 1 k-point): 6 s on 16 vCPUs (Intel Xeon).", "Together these used 4.9 vCPU-minutes."]}}